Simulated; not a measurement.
{"material": "amorphous Si₄₁Ca₂₅B₁₉Al₁₅ oxide", "nominal_atomic_percent": {"Al": 5.81, "B": 7.36, "Ca": 9.69, "O": 61.24, "Si": 15.89}, "how_its_cells_were_made": "The learned potential PET-MAD-S 1.6 cooled 6 melts of about 101 atoms (starting temperature 3900 to 4400 K) at 110 to 120 K/ps, with its pressure corrected to DFT's, to 45% of their starting temperature, and then to 300 K in a few ps. VASP, in r²SCAN+rVV10 without spin, then relaxed each glass's atoms and volume at 0 K. Springs kept the hot anions from pairing. So fast a quench leaves more disorder than a real glass has, and the composition may really crystallise or unmix.", "cell": "Number 5 of 6. One cell's values scatter about the glass's.", "atoms_in_the_cell": {"Al": 5, "B": 7, "Ca": 10, "O": 60, "Si": 16}, "structure": {"method": "A learned potential's quench, last relaxed in r²SCAN+rVV10 by our DFT code.", "cubic_cell_side_angstrom": 10.767, "positions_angstrom": {"Al": [[9.72, 3.15, 6.23], [0.82, 4.56, 2.1], [7.02, 8.43, 1.2], [5.28, 2.69, 4.54], [6.98, 7.73, 6.16]], "B": [[5.67, 4.12, 2.35], [3.47, 4.39, 0.98], [9.65, 4.51, 9.74], [0.84, 1.24, 6.7], [5.83, 6.1, 7.18], [4.53, 8.35, 1.64], [8.36, 0.52, 1.77]], "Ca": [[8.5, 5.42, 1.58], [4.74, 6.28, 3.81], [6.24, 4.85, 10.15], [1.96, 6.39, 7.55], [6.34, 10.28, 3.97], [2.19, 3.5, 5.43], [8.16, 7.52, 9.22], [1.62, 3.15, 9.69], [3.93, 7.05, 10.18], [10.41, 9.84, 10.36]], "O": [[2.98, 0.75, 1.86], [6.36, 0.98, 7.84], [9.89, 4.84, 6.38], [5.63, 8.65, 2.4], [5.42, 1.42, 2.93], [2.16, 3.91, 1.14], [3.88, 4.79, 10.54], [8.32, 0.06, 6.43], [0.09, 5.16, 9.48], [8.18, 2.68, 6.84], [5.31, 5.04, 7.91], [7.23, 2.48, 9.77], [0.5, 6.84, 5.69], [1.75, 7.04, 9.81], [8.69, 7.22, 6.61], [9.82, 3.12, 9.92], [4.74, 9.59, 8.7], [8.52, 5.15, 9.95], [9.45, 9.22, 8.38], [3.77, 7.28, 1.83], [9.22, 6.38, 4.18], [0.9, 9.82, 1.87], [10.05, 3.65, 2.2], [0.43, 2.49, 7.05], [3.46, 2.49, 3.96], [5.9, 4.13, 3.72], [2.92, 6.15, 5.18], [6.41, 1.48, 5.26], [6.57, 6.9, 0.28], [3.85, 7.4, 7.78], [9.93, 8.94, 3.68], [8.27, 7.57, 2.14], [4.73, 2.79, 8.81], [4.3, 4.4, 2.1], [2.06, 1.14, 6.04], [0.16, 0.1, 6.96], [6.64, 4.1, 1.44], [10.02, 7.67, 10.46], [0.24, 5.9, 1.19], [3.8, 10.71, 4.28], [5.31, 0.74, 10.3], [8.7, 1.36, 2.81], [4.55, 3.26, 6.11], [9.26, 0.93, 8.77], [5.65, 8.96, 6.25], [7.5, 8.37, 4.56], [6.49, 7.05, 7.88], [1.43, 7.61, 3.34], [8.84, 0.91, 0.48], [1.17, 4.99, 3.76], [3.12, 9.57, 6.57], [6.88, 9.36, 10.38], [2.73, 4.15, 7.75], [4.35, 9.13, 0.44], [1.37, 9.93, 4.52], [10.13, 2.59, 4.64], [1.08, 0.94, 10.77], [5.95, 6.23, 5.82], [7.75, 10.13, 1.98], [0.61, 1.51, 2.65]], "Si": [[9.44, 10.57, 7.59], [5.38, 9.88, 10.15], [8.72, 7.87, 3.64], [0.38, 6.56, 10.48], [4.3, 3.8, 7.58], [9.68, 6.3, 5.77], [0.73, 9.07, 3.33], [8.74, 1.88, 9.96], [1.53, 6.43, 4.44], [5.89, 1.72, 9.17], [1.4, 0.63, 1.53], [2.61, 10.49, 5.37], [3.86, 1.17, 3.13], [10.01, 2.28, 3.08], [4.41, 8.82, 7.3], [7.31, 1.36, 6.57]]}}, "density": {"method": "The volume that VASP's r²SCAN+rVV10 gave after the learned potential's quench.", "known_error": "It was 4% from the measured density (root mean square) in 45 oxide glasses and dense films.", "g_per_cm3": 2.69}, "thermal_conductivity": {"method": "Calculated by the harmonic theory of Allen and Feldman, in r²SCAN+rVV10 without spin, by our plane-wave PAW DFT code. That relaxed the cell's atoms again at its volume, to 0.003 eV/Å, and found its force constants by perturbation theory, at 500 eV and Γ. They were interpolated to 4×4×4 wavevectors, with the long-ranged forces of the Born charges. A mode's diffusivity sums its couplings to the others by the heat flux, and we gave that sum's delta function a Gaussian's standard deviation of 1.4 meV, which is four spacings of the lower half of the modes. The modes have Bose–Einstein statistics, and the structure is frozen at every temperature. Anharmonicity, the long free paths of sound waves, any electrons' heat and a film's interfaces are left out.", "known_error": "It usually reads low, and it failed its check on films. For about 55 bulk oxide glasses at room temperature, it gave a median 0.8 of the measured value, and 0.65 to 1.1 for eight in ten. About a quarter of those were measured as diffusivities, which we multiplied by our own heat capacities. For 19 oxide and nitride films the median was 0.8 too, but that range was 0.5 to 1.6, and it predicted the changes between one laboratory's films no better than assuming none. In–Zn and In–Ga–Zn oxides read 0.45 to 0.75, and no oxide of Hf or Zr could be checked. Other temperatures are nearly unchecked, and the cold values can be much lower still, as Si₃N₄'s was at 100 K.", "cautions": ["Some of these results are doubtful; see the notes after them."], "at_300_k_w_per_m_k": 0.851, "along_x_y_and_z_at_300_k_w_per_m_k": [0.861, 0.856, 0.836], "by_temperature_w_per_m_k": {"100 K": 0.467, "150 K": 0.624, "200 K": 0.727, "250 K": 0.799, "300 K": 0.851, "400 K": 0.921, "500 K": 0.964, "600 K": 0.992}, "notes_on_the_results": {"cautions": ["In this cell, some interpolated modes away from Γ are imaginary, and are left out."]}}, "dielectric_response": {"method": "Perturbation theory in r²SCAN+rVV10 by our DFT code, on a shifted 2×2×2 mesh, with the ions' part from the harmonic modes at Γ. One soft mode can dominate that part in a cell.", "known_error": "These weren't themselves checked against measurements. In 356 oxide cells both constants were a median 2% above those of a method in VASP, whose static constant erred by about 25% against measured oxides. That one was 1.6 to 1.8 times too high for five of nine films with much La or Zr, and only 0.4 to 0.6 of the four highest measured constants, those of Nb₂O₅, SrTa₂O₆, LaLuO₃ and a bismuth borate.", "electronic_dielectric_constant": 2.56, "static_dielectric_constant": 8.4, "mean_born_charges_e": {"Al": 2.73, "B": 2.11, "Ca": 2.37, "O": -1.71, "Si": 3.17}}, "run_times": ["r²SCAN+rVV10 relaxation, perturbation theory with a field and Allen–Feldman sums in our DFT code (98 atoms): 461 s on 16 vCPUs (AMD EPYC)."]}